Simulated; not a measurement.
{"formula": "Cs2TlFeF6", "space_group": "Fm-3m", "property": "phonon spectrum", "method": {"name": "harmonic phonons by finite displacements in r²SCAN+U", "program": "The DFT code for the forces and phonopy 4.13 for the interpolation, with our own scripts for the force constants and sums", "known_error": "In our tests of r²SCAN on magnetic insulators, mostly with a U, the highest optical frequency at Γ, without any longitudinal shift, was typically 1% from the measured one and at worst 35% (17 crystals), and the entropy, which lacks the spins' part, up to 22% too low (4)."}, "notes": ["The force constants are from frozen waves at 4 distinct wavevectors, on a superlattice that is at least 13 Å across.", "Its magnetic state has less symmetry than its space group, as has any distortion that comes with it, which can split modes, and where it makes two kinds of one named point, the softer is listed.", "The LO–TO splitting is from Born charges and ε∞ found by perturbation theory with PBEsol+U, on the crystal as relaxed in PBEsol+U, with a U of 3.5 eV on Fe, so the longitudinal modes and the highest frequency are less sure than the rest.", "The sums over the modes are given whether or not the crystal survives to each temperature, and leave out anharmonicity, thermal expansion and the spins' part.", "An instability between the calculated wavevectors could be missed, as could a weak one to a uniform strain.", "The Debye temperature is that of a Debye spectrum with the same mean frequency, and can lie far from the usual one, which rests on the sound waves.", "The dispersion's lines are in the reciprocal axes of the conventional cell, and run from Γ up to the wave that doubles the primitive cell. A point with * is interpolated, which is least sure for the lowest branches, and can make a real mode imaginary. At ζ = 0 the longitudinal modes have their shift for that direction. The moments make some equivalent directions unlike. Each line is only one of those, and its indices don't say which.", "The vibrations are calculated without spin–orbit coupling, which can shift them with such heavy atoms.", "The remaining notes are on the crystal's structure and ground state.", "In our tests on five chlorides and bromides, the gap in r²SCAN with a U was up to 1.5 eV too narrow. We have tested no fluoride, whose gap may be several eV too narrow.", "r²SCAN+U can choose the wrong magnetic order, or give one to a crystal that really has none."], "structure": {"cell": {"a": 9.226}, "sites": [["Cs", "8c", 0.25, 0.25, 0.25], ["Tl", "4a", 0, 0, 0], ["Fe", "4b", 0.5, 0.5, 0.5], ["F", "24e", 0.2889, 0, 0]], "relaxed_in": "r²SCAN+U (U = 2.5 eV on Fe)", "starting_structure": "a calculated one from the Materials Project"}, "values": {"has_imaginary_modes": false, "highest_frequency_cm-1": 512, "optical_frequencies_at_gamma_cm-1": [32, 32, 32, 58, 58, 58, 61, 61, 61, 83, 83, 83, 135, 135, 135, 225, 225, 225, 250, 250, 250, 361, 361, 422, 422, 422, 511], "frequencies_at_zone_boundary_cm-1": {"L": [35, 35, 38, 44, 48, 48, 48, 48, 54, 70, 70, 81, 85, 85, 117, 134, 143, 143, 222, 222, 237, 255, 255, 274, 332, 332, 443, 443, 502, 509], "X": [38, 38, 40, 46, 46, 46, 49, 49, 53, 57, 57, 73, 79, 84, 84, 138, 138, 142, 220, 220, 244, 256, 256, 280, 361, 407, 422, 422, 430, 507]}, "dispersion_cm-1": {"(ζ, 0, 0)": {"ζ = 0": [0, 0, 0, 32, 32, 32, 58, 58, 58, 61, 61, 63, 83, 83, 135, 135, 135, 138, 225, 225, 225, 250, 250, 255, 361, 361, 422, 422, 502, 511], "ζ = 1/2*": [27, 27, 36, 40, 40, 51, 51, 52, 52, 61, 61, 66, 86, 86, 114, 137, 137, 139, 221, 221, 235, 255, 255, 266, 354, 363, 423, 423, 496, 508], "ζ = 1": [38, 38, 40, 46, 46, 46, 49, 49, 53, 57, 57, 73, 79, 84, 84, 138, 138, 142, 220, 220, 244, 256, 256, 280, 361, 407, 422, 422, 430, 507]}, "(ζ, ζ, 0)": {"ζ = 0": [0, 0, 0, 32, 32, 32, 58, 58, 58, 61, 61, 63, 83, 83, 135, 135, 135, 138, 225, 225, 225, 250, 250, 255, 361, 361, 422, 422, 502, 511], "ζ = 1/2*": [33, 34, 41, 42, 45, 48, 48, 53, 59, 60, 68, 75, 81, 89, 110, 136, 140, 143, 223, 226, 228, 253, 266, 269, 330, 361, 426, 441, 497, 505], "ζ = 1": [38, 38, 40, 46, 46, 46, 49, 49, 53, 57, 57, 73, 79, 84, 84, 138, 138, 142, 220, 220, 244, 256, 256, 280, 361, 407, 422, 422, 430, 507]}, "(ζ, ζ, ζ)": {"ζ = 0": [0, 0, 0, 32, 32, 32, 58, 58, 58, 61, 61, 63, 83, 83, 135, 135, 135, 138, 225, 225, 225, 250, 250, 255, 361, 361, 422, 422, 502, 511], "ζ = 1/4*": [27, 27, 35, 37, 37, 45, 51, 54, 54, 64, 66, 66, 84, 84, 130, 135, 139, 139, 223, 223, 231, 253, 253, 265, 345, 345, 434, 434, 500, 512], "ζ = 1/2": [35, 35, 38, 44, 48, 48, 48, 48, 54, 70, 70, 81, 85, 85, 117, 134, 143, 143, 222, 222, 237, 255, 255, 274, 332, 332, 443, 443, 502, 509]}}, "density_of_states": {"bin_width_cm-1": 40, "percent_of_modes": [9, 30, 9, 11, 0, 10, 10, 0, 5, 2, 6, 2, 6]}, "mean_frequency_cm-1": 177, "mean_frequency_by_element_cm-1": {"Cs": 54, "Tl": 60, "Fe": 279, "F": 221}, "debye_temperature_of_the_mean_frequency_K": 340, "widest_gap_cm-1": 77, "branch_groups": [{"branches": 18, "range_cm-1": [0, 143], "kinetic_energy_percent": {"F": 45, "Cs": 33, "Tl": 17}}, {"branches": 3, "range_cm-1": [220, 244], "kinetic_energy_percent": {"F": 98}}, {"branches": 3, "range_cm-1": [250, 280], "kinetic_energy_percent": {"F": 67, "Fe": 33}}, {"branches": 2, "range_cm-1": [330, 407], "kinetic_energy_percent": {"F": 97}}, {"branches": 4, "range_cm-1": [422, 512], "kinetic_energy_percent": {"F": 73, "Fe": 27}}], "zero_point_energy_meV_per_atom": 32.9, "vibrational_free_energy_meV_per_atom": {"50 K": 31, "100 K": 24, "200 K": -1, "298 K": -37, "600 K": -189, "1000 K": -449}, "vibrational_entropy_J_per_K_mol_atoms": {"50 K": 8.5, "100 K": 17.8, "200 K": 30.6, "298 K": 39.4, "600 K": 55.9, "1000 K": 68.5}, "isochoric_heat_capacity_J_per_K_mol_atoms": {"50 K": 10.8, "100 K": 15.9, "200 K": 20.9, "298 K": 22.8, "600 K": 24.3, "1000 K": 24.7}, "isochoric_specific_heat_at_298_K_J_per_g_K": 0.356, "mean_on_site_force_constant_N_per_m": {"Cs": 26, "Tl": 51, "Fe": 329, "F": 78}, "rms_displacement_along_one_axis_at_298_K_Å": {"Cs": 0.154, "Tl": 0.122, "Fe": 0.102, "F": 0.23}, "rms_displacement_along_one_axis_at_0_K_Å": {"Cs": 0.05, "Tl": 0.04, "Fe": 0.043, "F": 0.088}}, "ground_state": {"method": "r²SCAN+U", "program": "dft", "energy_above_hull_meV_per_atom": 0, "magnetic_order": "antiferromagnetic"}, "notes_on_the_results": {"notes": ["The optical frequencies at Γ are without the shift of the longitudinal modes, which takes none above the highest.", "The zone's boundary is listed only where a wave doubles the cell. The softest mode there has 54% of its kinetic energy on F, 29% on Cs and 17% on Tl. F moves furthest.", "The forces are those of its calculated antiferromagnetic order at 0 K."]}, "run_times": {"this_property": ["r²SCAN+U single point (20 atoms, 32 k-points, spin-polarised): 31 s on 4 vCPUs (AMD EPYC).", "r²SCAN+U single point, 34 runs (spin-polarised): from 10 s (20 atoms, 32 k-points) to 26 s (40 atoms, 16 k-points) on 16 vCPUs (AMD EPYC), summing to 10 min.", "PBEsol+U single point, 2 runs (20 atoms, spin-polarised): 12 s (36 k-points) and 17 s (108 k-points) on 4 vCPUs (AMD EPYC).", "PBEsol+U relaxation (20 atoms, 36 k-points, spin-polarised, 5 steps): 10 s on 16 vCPUs (AMD EPYC).", "PBEsol+U single point with band energies, 2 runs (20 atoms, 108 k-points, spin-polarised): 13 s (bands at 21 k-points) and 15 s (bands at 40 k-points) on 16 vCPUs (AMD EPYC).", "PBEsol+U DFPT permittivity and Born charges with their ground state (20 atoms, 49 k-points, further k-points of its own for the field's response, spin-polarised): 30 s on 16 vCPUs (AMD EPYC).", "phonopy, phonon spectrum and thermal properties from given force constants (10 atoms): 5 s on 4 vCPUs (Intel Xeon).", "phonopy, phonon density of states from given force constants (10 atoms): 3 s on 4 vCPUs (Intel Xeon).", "phonopy, phonon dispersion from given force constants (10 atoms): 2 s on 4 vCPUs (Intel Xeon).", "Together these used 3.2 vCPU-hours."]}}